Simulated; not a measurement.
{"formula": "Ce4CuOS6", "space_group": "P6_3mc", "property": "relaxed structure and formation energy", "method": {"name": "r²SCAN", "program": "dft", "known_error": "On compounds other than oxides and halides in our tests, it missed measured formation enthalpies by 0.06 eV per atom and volumes by 1.6% on average. Its competing phases and elements may have used any of our builds. Put on one zero, their energies agreed within 0.13 meV per atom in nine of ten, but about one magnetic run in fifty ended in another state."}, "notes": ["A learned potential took the relaxation's first steps, and DFT finished it. No distortion of lower symmetry was looked for, except any that an order of spins or orbitals brings, so the crystal may be unstable against one.", "The hull is built from a list of measured and predicted phases of these elements, in the same method. Most of those were relaxed by a learned potential and then loosely by DFT, which in a few left the potential's cell as it was.", "In our tests the cohesive energies of 22 transition metals missed by 0.4 eV per atom on average, and a compound carries its elements' errors in proportion.", "The states at the Fermi level are averaged over about 0.1 eV.", "A label such as Ce1 counts that element's sites, in the structure's order.", "Our list of phases has no other structure of this formula, so none was compared.", "r²SCAN leaves the 4f electron of trivalent Ce at the Fermi level, which can make an insulator a metal. A partly filled 4f shell has several states in r²SCAN, and a calculation can end in one that is up to 0.1 eV per atom above the lowest.", "r²SCAN can give a metal moments that are too large, or that the real one lacks, and can choose the wrong order.", "The moment on Ce is the spin alone, without the orbital moment, which opposes the spin and is usually larger."], "values": {"formation_energy_eV_per_atom": -2.309, "energy_above_hull_meV_per_atom": 0, "cohesive_energy_eV_per_atom": 5.67, "band_gap_eV": 0.0, "states_at_fermi_level_per_eV_per_atom": 0.96, "unenhanced_sommerfeld_coefficient_mJ_per_K2_per_mol_of_atoms": 2.27, "density_g_per_cm3": 5.43, "volume_Å3_per_atom": 21.19, "magnetic_order": "ferromagnetic", "kind_of_order_is_decided_in_this_method": false, "net_moment_μB_per_formula_unit": 3.0, "dimensions_of_bonding": 3, "is_polar": true, "nearest_neighbours_Å": {"Cu–S": 2.2, "Ce–O": 2.37, "Ce–S": 2.79}, "neighbours": {"Ce1": "1 O at 2.39 Å and 6 S (3 at 2.79 and 3 at 3.19 Å) [3 more S at 3.59 Å]", "Ce2": "1 O at 2.37 Å, 7 S at 2.85 to 3.22 Å and 1 Cu at 3.29 Å", "Cu": "3 S at 2.20 Å and 3 Ce at 3.29 Å", "O": "4 Ce (3 at 2.37 and 1 at 2.39 Å)", "S1": "1 Cu at 2.20 Å and 4 Ce (2 at 2.85, 1 at 2.87 and 1 at 3.19 Å)", "S2": "5 Ce (1 at 2.79, 2 at 2.90 and 2 at 3.22 Å)"}, "shortest_distances_of_other_pairs_Å": {"Cu–Cu": 3.45, "Ce–Ce": 3.85}, "lowest_mixture_of_other_formulas": [{"formula": "Ce3S5", "space_group": "Pnma", "share_of_atoms": 0.333, "formation_energy_eV_per_atom": -2.314, "structure_is_by_analogy": true}, {"formula": "CeCuS2", "space_group": "Pnma", "share_of_atoms": 0.333, "formation_energy_eV_per_atom": -1.645, "structure_is_from": "Alexandria"}, {"formula": "Ce4O4S3", "space_group": "Pbam", "share_of_atoms": 0.229, "formation_energy_eV_per_atom": -3.19, "structure_is_from": "the Materials Project"}, {"formula": "Ce2S3", "space_group": "Pnma", "share_of_atoms": 0.104, "formation_energy_eV_per_atom": -2.422, "structure_is_from": "the Materials Project"}], "energy_above_that_mixture_meV_per_atom": -6}, "structure": {"cell": {"a": 9.228, "c": 6.897}, "sites": [["Ce", "2b", "1/3", "2/3", 0], ["Ce", "6c", 0.1941, 0.8059, 0.4624], ["Cu", "2a", 0, 0, 0.1209], ["O", "2b", "1/3", "2/3", 0.346], ["S", "6c", 0.136, 0.864, 0.069], ["S", "6c", 0.4671, 0.5329, 0.7397]], "relaxed_in": "r²SCAN", "before_relaxation": {"source": "a guess, made by putting other elements into another crystal's structure, and relaxing or resizing it with learned potentials", "space_group": "P6_3mc", "cell": {"a": 9.239, "c": 6.907}, "sites": [["Ce", "2b", "1/3", "2/3", 0], ["Ce", "6c", 0.1944, 0.8056, 0.463], ["Cu", "2a", 0, 0, 0.12], ["O", "2b", "1/3", "2/3", 0.3464], ["S", "6c", 0.1358, 0.8642, 0.0695], ["S", "6c", 0.468, 0.532, 0.7412]]}}, "notes_on_the_results": {"notes": ["Through its 1 O and 6 S, Ce1 shares edges with 12 Ce, and corners with 3 Cu. Through its 1 O and 7 S, Ce2 shares faces with 2 Ce, edges with 8 Ce and 1 Cu, and corners with 6 Ce and 1 Cu. Through its 3 S, Cu shares edges with 3 Ce, and corners with 6 Ce.", "The formation energy is relative to fcc Ce, fcc Cu, O₂ molecules and orthorhombic S₈.", "The CeCuS₂ in the mixture lies 8 meV per atom below a measured form, which is in space group P2_1/c (COD 7222562).", "The relaxed crystal is itself among the listed phases, one built by analogy with a form of La₄MnOS₆.", "The magnetic order is undecided, since a search that included doubled cells couldn't be completed, and an order in one may lie lower. Within the cell too, the lowest states are too close to rank with confidence.", "A distortion to a lower symmetry shifts atoms by up to 0.02 Å, which is averaged out in the structure that is given. Before that averaging, 2/3 of Ce2 has 1 O at 2.37 Å and 1/3 has 1 O at 2.35 Å.", "Any gap is under 0.05 eV. Its Fermi level lies less than 0.1 eV below a gap of about 0.5 eV, with 2 holes between them for every 24 atoms."]}, "run_times": {"relaxation_and_ground_state": ["The learned potential PET-MAD, first guess at the structure, which DFT may not use (24 atoms): 13 s on 4 vCPUs (Intel Xeon).", "r²SCAN single point (24 atoms, 36 k-points, spin-polarised): 7.1 min on 4 vCPUs (Intel Xeon).", "r²SCAN single point, 26 runs (24 atoms, spin-polarised): from 97 s to 74 min (both of those: 150 k-points, light settings) on 16 vCPUs, summing to 11 h.", "r²SCAN single point, 6 runs (spin-polarised): from 16 min (24 atoms, 150 k-points, light settings) to 3.4 h (48 atoms, 126 k-points) on 32 vCPUs (Intel Xeon), summing to 10 h.", "r²SCAN relaxation, 2 runs (24 atoms, 96 k-points, spin-polarised): 2.1 min (2 steps) and 7.3 min (8 steps) on 16 vCPUs (AMD EPYC).", "r²SCAN relaxation, 5 runs (spin-polarised): from 35 min (24 atoms, 96 k-points, 7 steps) to 2.6 h (24 atoms, 252 k-points, 9 steps) on 32 vCPUs (Intel Xeon), summing to 8.5 h.", "r²SCAN single point, 16 runs (24 atoms): from 16 s (150 k-points, light settings) to 12 min (210 k-points, spin-polarised) on 16 vCPUs, summing to 88 min.", "r²SCAN single point, with its SCF unconverged, 5 runs (spin-polarised): from 19 min (48 atoms, 108 k-points, light settings) to 51 min (24 atoms, 150 k-points, light settings) on 16 vCPUs, summing to 2.7 h.", "r²SCAN single point, with its SCF unconverged (48 atoms, 108 k-points, spin-polarised, light settings): 4.0 h on 32 vCPUs (Intel Xeon).", "r²SCAN relaxation, with its SCF unconverged, 7 runs (spin-polarised): from 7.1 min (24 atoms, 252 k-points) to 1.9 h (48 atoms, 126 k-points) on 16 vCPUs, summing to 3.6 h.", "r²SCAN relaxation, 4 runs (24 atoms, spin-polarised): from 4.8 min (96 k-points, 5 steps) to 16 min (192 k-points, 6 steps) on 16 vCPUs (Intel Xeon), summing to 41 min.", "r²SCAN relaxation, out of memory (48 atoms, 126 k-points, spin-polarised): 3 s on 32 vCPUs (AMD EPYC).", "r²SCAN single point with band energies, with its SCF unconverged, 4 runs (24 atoms, 192 k-points, spin-polarised): from 17 min to 48 min (both of those: bands at 51 k-points) on 16 vCPUs, summing to 2.1 h.", "r²SCAN single point with band energies, 2 runs (24 atoms, 192 k-points, spin-polarised): 74 min (bands at 51 k-points) and 79 min (bands at 166 k-points) on 32 vCPUs (Intel Xeon).", "Together these used 1147 vCPU-hours."]}}